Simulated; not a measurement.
{"formula": "Ti2O3", "space_group": "C2/m", "property": "band gap", "method": {"name": "HSE06, without phonons or spin–orbit coupling", "program": "dft", "known_error": "In our tests on seven magnetic oxides of Ti or V, HSE06's gap was 0.9 to 2.2 eV wider than the measured one."}, "notes": ["Whether the gap is direct is judged in the zone of the magnetic cell, which is twice as large as the crystal's primitive cell and folds its bands.", "HSE06 can hold up moments and open a false gap in a compound that is really a metal, as many with one d electron or a mixed valence are.", "The remaining notes are on the crystal's structure and ground state.", "r²SCAN+U can choose the wrong magnetic order, or give one to a crystal that really has none.", "A U can give moments to a compound with one d electron that really has none, as it does the metal SrVO₃, and VO₂, whose ions really pair."], "structure": {"cell": {"a": 11.485, "b": 3.039, "c": 6.629, "beta": 106.42}, "sites": [["Ti", "4i", 0.1422, 0, 0.3242], ["Ti", "4i", 0.3542, 0, 0.1769], ["O", "4i", 0.162, 0, 0.0397], ["O", "4i", 0.2058, 0, 0.6373], ["O", "4i", 0.4759, 0, 0.7098]], "relaxed_in": "r²SCAN+U (U = 1.4 eV on Ti)", "starting_structure": "a calculated one from the Open Quantum Materials Database"}, "values": {"band_gap_eV": 1.86, "gap_type": "indirect", "least_direct_gap_eV": 1.89, "sizes_of_the_largest_moments_within_atomic_spheres_μB": {"Ti": 0.64}}, "measured": ["Measured on Ti2O3 (corundum, R-3c): band gap 0.2 eV (optical conductivity).", "Measured on Ti2O3 (corundum, R-3c): band gap 0.1 eV (approximate, low-temperature insulating phase).", "Measured on Ti2O3 (corundum, R-3c): band gap 0.2 eV (298 K)."], "ground_state": {"method": "r²SCAN+U", "program": "dft", "energy_above_hull_meV_per_atom": 9, "band_gap_eV": 1.05, "magnetic_order": "antiferromagnetic"}, "notes_on_the_results": {"notes": ["The remaining notes are on the crystal's structure and ground state.", "The crystal lies 9 meV per atom above another structure of this formula, one from OQMD in space group Immm."]}, "run_times": {"this_property": ["HSE06 single point with band energies (20 atoms, 36 k-points, bands at 8 k-points, spin-polarised): 84 s on 16 vCPUs (Intel Xeon)."]}}